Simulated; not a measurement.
{"formula": "Ni6Ge2Sb", "space_group": "P-62m", "property": "relaxed structure and formation energy", "method": {"name": "r²SCAN", "program": "dft", "known_error": "On alloys and other crystals with few anions or none in our tests, it missed measured formation enthalpies by 0.05 eV per atom and volumes by 1.5% on average. Its competing phases and elements may have used any of our builds. Put on one zero, their energies agreed within 0.13 meV per atom in nine of ten, but about one magnetic run in fifty ended in another state."}, "notes": ["A learned potential took the relaxation's first steps, and DFT finished it. No distortion of lower symmetry was looked for, except any that an order of spins or orbitals brings, so the crystal may be unstable against one.", "The values with spin–orbit coupling rest on a further run, with no atom moved. All the others leave it out.", "The hull is built from a list of measured and predicted phases of these elements, in the same method. Most of those were relaxed by a learned potential and then loosely by DFT, which in a few left the potential's cell as it was.", "In our tests the cohesive energies of 22 transition metals missed by 0.4 eV per atom on average, and a compound carries its elements' errors in proportion.", "The states at the Fermi level are averaged over about 0.1 eV.", "A label such as Ni1 counts that element's sites, in the structure's order.", "The formation energy is relative to ferromagnetic fcc Ni, diamond Ge and rhombohedral Sb.", "Our list of phases has no other structure of this formula, so none was compared."], "structure": {"cell": {"a": 6.651, "c": 2.956}, "sites": [["Ni", "3f", 0.3062, 0, 0], ["Ni", "3g", 0.6198, 0, 0.5], ["Ge", "2c", "1/3", "2/3", 0], ["Sb", "1b", 0, 0, 0.5]], "relaxed_in": "r²SCAN", "before_relaxation": {"source": "a guess, made by putting other elements into another crystal's structure, and relaxing or resizing it with learned potentials", "space_group": "P-62m", "cell": {"a": 6.658, "c": 2.941}, "sites": [["Ni", "3f", 0.306, 0, 0], ["Ni", "3g", 0.6208, 0, 0.5], ["Ge", "2c", "1/3", "2/3", 0], ["Sb", "1b", 0, 0, 0.5]]}}, "values": {"formation_energy_eV_per_atom": -0.137, "energy_above_hull_meV_per_atom": 115, "cohesive_energy_eV_per_atom": 4.38, "band_gap_eV": 0.0, "states_at_fermi_level_per_eV_per_atom": 0.32, "unenhanced_sommerfeld_coefficient_mJ_per_K2_per_mol_of_atoms": 0.75, "density_g_per_cm3": 9.08, "volume_Å3_per_atom": 12.58, "magnetic_order": "none", "formation_energy_with_spin_orbit_eV_per_atom": -0.136, "band_gap_with_spin_orbit_eV": 0.0, "states_at_fermi_level_with_spin_orbit_per_eV_per_atom": 0.32, "dimensions_of_bonding": 3, "is_polar": false, "nearest_neighbours_Å": {"Ni–Ge": 2.31, "Ni–Sb": 2.52}, "neighbours": {"Ni1": "2 Ge at 2.31 Å, 2 Sb at 2.52 Å and 8 Ni (2 at 2.56, 4 at 2.75 and 2 at 2.96 Å) [anticuboctahedron]", "Ni2": "1 Sb at 2.53 Å, 4 Ge at 2.55 Å and 8 Ni (2 at 2.56, 4 at 2.75 and 2 at 2.96 Å)", "Ge": "9 Ni (3 at 2.31 and 6 at 2.55 Å)", "Sb": "9 Ni (6 at 2.52 and 3 at 2.53 Å) and 2 Sb at 2.96 Å"}, "shortest_distances_of_other_pairs_Å": {"Ge–Ge": 2.96}, "lowest_mixture_of_other_formulas": [{"formula": "Ni3Ge", "space_group": "Pm-3m", "share_of_atoms": 0.556, "formation_energy_eV_per_atom": -0.244, "structure_is_from": "the Materials Project"}, {"formula": "Ni5Ge3", "space_group": "C2/c", "share_of_atoms": 0.222, "formation_energy_eV_per_atom": -0.27, "structure_is_from": "the Materials Project"}, {"formula": "NiSb", "space_group": "P6_3/mmc", "share_of_atoms": 0.222, "formation_energy_eV_per_atom": -0.255, "structure_is_from": "the Materials Project"}], "energy_above_that_mixture_meV_per_atom": 115}, "notes_on_the_results": {"notes": ["The relaxed crystal is itself among the listed phases, one built by analogy with a form of Ni₆Ge₂P.", "No lower state came from starting with parallel spins."]}, "run_times": {"relaxation_and_ground_state": ["The learned potential PET-OMat, first guess at the structure, which DFT may not use (9 atoms): 11 s on 4 vCPUs (Intel Xeon).", "r²SCAN single point, 5 runs (9 atoms): from 23 s (324 k-points, light settings) to 46 s (324 k-points, spin-polarised, light settings) on 4 vCPUs (Intel Xeon), summing to 2.8 min.", "r²SCAN relaxation (9 atoms, 468 k-points, 6 steps): 55 s on 4 vCPUs (Intel Xeon).", "r²SCAN relaxation (9 atoms, 1,088 k-points, 4 steps): 11 s on 16 vCPUs (AMD EPYC).", "r²SCAN single point with band energies (9 atoms, 468 k-points, bands at 176 k-points): 81 s on 4 vCPUs (Intel Xeon).", "r²SCAN single point with density of states (9 atoms, 250 k-points, 2,000-point k-mesh for the density of states): 67 s on 4 vCPUs (Intel Xeon).", "r²SCAN+SOC single point with density of states (9 atoms, 250 k-points, 2,000-point k-mesh for the density of states): 23 s on 16 vCPUs (AMD EPYC).", "Together these used 34 vCPU-minutes."]}}